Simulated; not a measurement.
{"formula": "TeSe", "space_group": "P1", "property": "Bader charges", "method": {"name": "r²SCAN+rVV10, with Bader's analysis of the density", "program": "our DFT code", "known_error": "In our tests on over 100 crystals, our DFT code's and VASP's mean charges of an element differed by 0.01 e in the median, and by about 0.3 e at most, in perchlorates, where our DFT code's match a calculation with all the electrons."}, "notes": ["Sites are numbered by element in the order of the structure's list, and are given only where an element's atoms differ by 0.05 e or more.", "A Bader charge is not an oxidation state: in a salt it's usually smaller, and in an alloy it also counts how the atoms share the space.", "Our own script averages the atoms' charges, and gives any maximum of the density on a bond between two like atoms of a non-metal or metalloid to those atoms.", "The values leave out spin–orbit coupling.", "The remaining notes are on the crystal's structure and ground state.", "Without spin–orbit coupling, a narrow gap in r²SCAN+rVV10 of a compound of Sb, Te, Hg or Tl can be too wide as well as too narrow.", "With spin–orbit coupling a gap in r²SCAN+rVV10 is usually too narrow, so it needn't be nearer the real one than the gap without."], "structure": {"cell": {"a": 4.314, "b": 4.361, "c": 10.987, "alpha": 89.07, "beta": 89.46, "gamma": 61.11}, "sites": [["Te", "1a", 0, 0, 0], ["Te", "1a", 0.0043, 0.9924, 0.5149], ["Te", "1a", 0.7362, 0.7229, 0.336], ["Se", "1a", 0.5047, 0.2229, 0.1666], ["Se", "1a", 0.504, 0.23, 0.6816], ["Se", "1a", 0.734, 0.7725, 0.8357]], "relaxed_in": "r²SCAN+rVV10", "starting_structure": "a calculated one from the Materials Project"}, "values": {"mean_charges_e": {"Te": 0.25, "Se": -0.25}, "charges_of_unlike_sites_e": {"Te1": 0.38, "Te2": 0.2, "Te3": 0.17, "Se1": -0.37, "Se2": -0.2, "Se3": -0.18}, "mean_basin_volumes_Å3": {"Te": 32.3, "Se": 28.1}}, "ground_state": {"method": "r²SCAN+rVV10", "program": "our DFT code", "energy_above_hull_meV_per_atom": 2, "magnetic_order": "none"}, "run_times": {"this_property": ["Our DFT code, r²SCAN+rVV10 single point with Bader charges (6 atoms, 252 k-points): 12 s on 16 vCPUs (AMD EPYC)."]}}